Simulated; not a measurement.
{"film": "amorphous In–Zn oxide (In:Zn = 1:2)", "defect": "one added H", "method": "Plane-wave PAW DFT in VASP 6.6.1, with the potentials In_d, Ga_d_GW, Zn, O and H, at 450 eV, in a periodic amorphous cell of about 72 metal atoms, made self-consistent at the one k-point (¼, ¼, ¼). Each run begins with a rough one in PBEsol, which in a charged cell gives a BRMIX warning, as it starts from neutral atoms. Every run is a single point at a structure that r²SCAN relaxed in our DFT code, in a cell that a learned potential had quenched. A defect's structure is a minimum from a search about one site. It needn't be the lowest there, nor its charge the stable one. The cell has one defect for about 100 O, and a uniform background cancels any charge. Its O are matched to the perfect film's by the least movement, which also names any vacant site, and a distance from the defect is from the nearest of that site and its H. r²SCAN and LAK are meta-GGAs, and HSE06 is a screened hybrid. A shift is a core electron's binding energy, as XPS sees it, less its element's mean in the perfect cell. An initial-state shift has no hole, and is that of the depth of r²SCAN's 1s level, for the metals too. A shift with the hole comes from the cost in total energy of taking an electron from one atom's O 1s, In 3d, Ga 2p or Zn 2p shell and out of the cell, while the valence electrons relax, without spin, and the atoms and the other core electrons are held. That cost less the 1s level's depth is set against its mean over eight O, or two atoms of that metal, drawn at random from the perfect cell, and the difference is added to the initial-state shift. A defect's cell is aligned with the perfect one on the levels of the half of the atoms that lie furthest from the defect. The atoms described are any hydroxyl's O, the nearest metal to any H on metal and, where electrons are trapped, the nearby metal or pair of metals whose spheres gain most s electrons in r²SCAN. Beside an H, those must also match the metals that hold the electrons in our DFT code. If that leaves no O or no metal, the most changed one is added, which is that within 4 Å whose 1s level the defect moves most, up or down. In, Ga and Zn count as bonded to O within 2.65, 2.35 and 2.5 Å, and to H within 2.45, 2.2 and 2.25, and H to O within 1.3.", "film's_making": "The film is modelled by 7 cubic, periodic and stoichiometric cells of 156 atoms, with no surface and no hydrogen of their own. A learned potential cooled each from a melt, at 10 K/ps from 1,900 to 700 K, at no pressure. 1 more of this film's cells was dropped for beginning to crystallise. r²SCAN relaxed the cells to zero pressure, though a cube keeps a shear stress of about 1 GPa, and aged them: it put a vacancy (neutral, and +2) or a proton at each O, or a hydride beside each metal atom, relaxed, undid that and relaxed again, and kept any form that was over 0.04 eV lower with no O–O or metal–metal bond. A wider search can still find lower ones. A sputtered or ALD film isn't made so, and its structure may differ.", "known_errors": "An initial-state shift can have the wrong sign beside a defect: in our first 450 or so defects, r²SCAN's hole added 0.4 to 1.0 eV at a hydroxyl, and took 0.3 to 1.0 eV from a metal with trapped electrons, 0.2 ± 0.1 from a hydride's metal and 0.1 ± 0.2 from an O beside a vacancy. Beside a charged defect that was alone, with no free carriers, the shifts would be roughly 0.2 eV higher for each positive charge and lower for each negative one, which can be 100% of them, and that isn't added. The few drawn atoms leave the zero of the shifts with a hole unsure by about 0.04 eV, or 8% of a shift of 0.5 eV. In five defects' cells, a cutoff of 600 eV or four k-points moved r²SCAN's shifts by at most 0.01 eV, or 2% of their mean size. Between gases, such shifts were within about 5% of those of PySCF with all electrons, though each metal had only two or three gases. No larger cell was tried, and no second code has repeated a film.", "lab_check": "Against hydroxyls' measured O 1s shifts in eight crystalline hydroxides and oxyhydroxides, r²SCAN's were 14% (0.16 eV) off on average, mostly too small, which passes our bar of 25%. LAK's and HSE06's were 12% off. In amorphous InGaZnO₄, ZnGa₂O₄ and ZnAl₂O₄, seven separations of O 1s from a metal's line, less the same in that metal's own oxide, were 92% (0.23 eV) off in r²SCAN, which misses that bar, though the sources themselves scatter by 0.1 to 0.3 eV. The shifts of metal–metal bonds in GaSe and InSe had the right sign and were 33% too small, but are too few for a test. No shift at a vacancy or a hydride was checked.", "series": "XPS shifts: added H atoms in amorphous In–Zn oxide (In:Zn = 1:2)", "cell": {"name": "cell 1, site 131", "atoms_with_no_defect": "In24 Zn48 O84", "side_Å": 12.46, "film's_density_g/cm³": 6.17}, "charge": "−1", "hydrogen_is": "H on metal", "atoms_within_4_Å_of_the_defect_or_described_below,_by_their_numbers_in_this_cell,_xyz_in_Å": "H 156: 0.00 0.00 0.00; Zn 69: -0.48 -1.18 -0.87; In 18: 1.85 1.20 0.15; O 128: 0.10 2.33 -0.33; O 90: 0.85 0.75 2.16; Zn 67: 0.97 -1.23 1.99; In 13: -0.86 1.80 1.71; O 103: 2.45 -0.77 0.66; O 82: -1.17 -1.35 2.02; O 131: 0.09 -0.32 -2.79; Zn 55: -0.17 1.74 -2.23; O 135: -2.46 -1.38 -1.06; O 94: 0.66 -2.76 -1.03; Zn 53: -2.78 -0.80 0.96; O 149: -2.69 1.15 0.98; Zn 43: -2.95 1.39 -0.92; O 148: -2.07 1.29 -2.63; O 150: 2.92 1.67 -1.60; Zn 58: -2.09 -0.67 -3.01; In 3: 2.69 -2.76 -0.19; O 109: 2.92 -1.41 -2.14", "about_this_form": ["This form came from a search for H on metal, which usually isn't the lowest at this charge: in r²SCAN a hydroxyl beside a metal–metal bond is often lower.", "The film doesn't go back once this defect is undone, so its changes include a lasting rearrangement."], "atoms": [{"line": "O 1s of atom 128", "is": "the most changed O within 4 Å", "neighbours_(and_how_many_O_each_metal_has)": "Zn at 1.99 Å (4 O), Zn at 2.01 Å (4 O), In at 2.14 Å (5 O), In at 2.31 Å (6 O)", "from_the_defect_Å": 2.35, "in_the_perfect_film": "Zn at 1.96 Å (4 O), Zn at 2.00 Å (4 O), In at 2.13 Å (5 O), In at 2.23 Å (6 O)", "moved_from_there_Å": 1.45, "initial-state_shift_in_r²SCAN_eV": -0.01, "of_which_the_change_from_the_perfect_film_eV": -0.38, "shift_with_the_hole_eV": {"r²SCAN": -0.02, "LAK": -0.03, "HSE06": -0.02}}, {"line": "Zn 2p of atom 69", "is": "the nearest metal to an H on metal", "neighbours": "O at 1.95, 1.99 and 2.18 Å; H at 1.55 Å; nearest metal Zn at 2.73 Å", "from_the_defect_Å": 1.55, "in_the_perfect_film": "O at 1.95, 1.96, 2.03 and 2.11 Å; nearest metal Zn at 2.74 Å", "moved_from_there_Å": 0.22, "initial-state_shift_in_r²SCAN_eV": 0.69, "of_which_the_change_from_the_perfect_film_eV": 0.17, "shift_with_the_hole_eV": {"r²SCAN": 0.3, "LAK": 0.27, "HSE06": 0.24}}], "other_atoms_within_4_Å": {"columns": "the atom (and its neighbours), its distance from the defect in Å, its initial-state shift in r²SCAN, and the change in that from the perfect film, in eV", "rows": ["In 18 (5 O and 1 H, was 5 O) 2.20 0.21 -0.04", "O 90 (In2Zn2) 2.44 -0.17 0.10", "Zn 67 (4 O) 2.53 0.10 -0.02", "In 13 (6 O) 2.62 0.14 0.10", "O 103 (In2Zn2) 2.65 0.03 -0.09", "O 82 (InZn3, was In2Zn3) 2.69 0.34 -0.30", "O 131 (In2Zn3) 2.81 0.07 0.05", "Zn 55 (4 O) 2.83 0.25 -0.17", "O 135 (InZn3) 3.01 0.20 -0.06", "O 94 (In3Zn) 3.02 0.29 -0.09", "Zn 53 (4 O) 3.05 0.23 -0.17", "O 149 (InZn2, was In2Zn2) 3.08 -0.13 -0.02", "Zn 43 (4 O) 3.39 -0.39 0.12", "O 148 (InZn3) 3.59 0.34 -0.02", "O 150 (InZn3) 3.73 0.27 0.07", "Zn 58 (5 O) 3.73 0.07 0.03", "In 3 (6 O) 3.86 0.28 0.12", "O 109 (In3Zn) 3.88 -0.40 0.00"]}, "initial-state_shifts_in_r²SCAN_of_the_cell's_84_O": {"mean_change_from_the_perfect_film_of_the_11_within_4_Å_eV": -0.07, "greatest_eV": {"here": 0.6, "at_the_same_sites_in_the_perfect_film": 0.64}, "number_over_+0.8_eV": {"here": 0, "at_the_same_sites_in_the_perfect_film": 0}}, "rough_addition_to_the_shifts_beside_the_defect_if_it_were_alone,_with_no_background_or_free_carriers,_as_a_point_charge_in_the_film's_calculated_static_permittivity_eV": -0.19, "mean_seconds_for_one_hole_on_16_vCPUs,_with_the_last_two_starting_from_r²SCAN's_orbitals": {"the start in PBEsol": 226, "r²SCAN": 353, "LAK": 614, "HSE06": 2250}, "run_times": ["r²SCAN ground state, with core levels and field gradients, in VASP, 2 runs (156 to 157 atoms): 465 to 585 s each on 16 vCPUs (AMD EPYC, Intel Xeon).", "single points with a core hole in r²SCAN, then LAK, then HSE06, in VASP, 2 runs (157 atoms): 3,241 to 3,647 s each on 16 vCPUs (AMD EPYC, Intel Xeon).", "LAK ground state, with core levels and field gradients, in VASP (157 atoms): 754 s on 16 vCPUs (Intel Xeon).", "HSE06 ground state, with core levels and field gradients, in VASP (157 atoms): 2,494 s on 16 vCPUs (AMD EPYC)."]}